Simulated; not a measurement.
{"formula": "Nd2Ti3O8Cl2", "space_group": "Pbcn", "property": "relaxed structure and formation energy", "method": {"name": "r²SCAN", "program": "our DFT code", "known_error": "On compounds of trivalent lanthanides with 4f in the core in our tests, it missed measured volumes by 1.5% and five formation enthalpies by 0.1 eV per atom on average. Its competing phases and elements may have used any of our builds. Put on one zero, their energies agreed within 0.13 meV per atom in nine of ten, but about one magnetic run in fifty ended in another state."}, "notes": ["A learned potential took the relaxation's first steps, and DFT finished it. No distortion of lower symmetry was looked for, except any that an order of spins or orbitals brings, so the crystal may be unstable against one.", "The hull is built from a list of measured and predicted phases of these elements, in the same method. Most of those were relaxed by a learned potential and then loosely by DFT, which in a few left the potential's cell as it was.", "A label such as Ti1 counts that element's sites, in the structure's order.", "Our list of phases has no other structure of this formula, so none was compared.", "Nd is calculated as trivalent, with its 4f electrons held in the core, so their moment and levels are left out. Its PAW file is pslibrary's, regenerated with an added f projector that was set by agreement with VASP.", "Holding 4f in the core leaves false steps in formation energy from one lanthanide to the next. In our tests against measurement, and relative to La₂O₃, the sesquioxides in plain r²SCAN are bound too weakly by 0.4 eV for each Pr, 0.25 for Nd and 0.1 for Sm, and too strongly by up to 0.1 for Tb to Er and 0.2 for Tm. Gd's and Lu's, with 4f in the valence, are 0.15 and 0.2 too weak on that scale. The steps are smaller in alloys. The energy above the hull mostly cancels these steps. A frozen 4f shell overstates the lanthanides' contraction. In our r²SCAN tests against measured cells, insulators' volumes were typically 2% too large with Pr or Nd and 1 to 2% too small with Dy to Tm, against 0.5% too large with Y, La or Lu.", "The gap in r²SCAN is usually too narrow, but the 4f levels that are left out, above all Pr's and Tb's, can really lie inside a wide gap, and make the real one narrower still."], "structure": {"cell": {"a": 14.837, "b": 11.582, "c": 5.028}, "sites": [["Nd", "8d", 0.1627, 0.1369, 0.0225], ["Ti", "4c", 0, 0.592, 0.25], ["Ti", "8d", 0.1623, 0.4227, 0.1291], ["O", "8d", 0.0765, 0.455, 0.4379], ["O", "8d", 0.0812, 0.3177, 0.9261], ["O", "8d", 0.2205, 0.2986, 0.2508], ["O", "8d", 0.2368, 0.4689, 0.8284], ["Cl", "8d", 0.0766, 0.1031, 0.5178]], "relaxed_in": "r²SCAN", "before_relaxation": {"source": "a calculated one from the Materials Project", "space_group": "Pbcn", "cell": {"a": 14.984, "b": 11.67, "c": 5.056}, "sites": [["Nd", "8d", 0.1634, 0.1372, 0.0217], ["Ti", "4c", 0, 0.5923, 0.25], ["Ti", "8d", 0.1623, 0.4229, 0.1282], ["O", "8d", 0.0765, 0.4548, 0.4376], ["O", "8d", 0.0812, 0.317, 0.9255], ["O", "8d", 0.2208, 0.2984, 0.2493], ["O", "8d", 0.237, 0.4689, 0.8268], ["Cl", "8d", 0.0779, 0.1015, 0.5178]]}}, "values": {"formation_energy_eV_per_atom": -3.362, "energy_above_hull_meV_per_atom": 0, "band_gap_eV": 3.5, "gap_is_direct": true, "least_direct_gap_eV": 3.5, "density_g_per_cm3": 4.85, "volume_Å3_per_atom": 14.4, "magnetic_order_without_4f_moments": "none", "dimensions_of_bonding": 3, "is_polar": false, "nearest_neighbours_Å": {"Ti–O": 1.78, "Nd–O": 2.33, "Nd–Cl": 2.83}, "neighbours": {"Nd": "5 O at 2.33 to 2.64 Å, 4 Cl (3 at 2.83 to 3.06 and 1 at 3.58 Å) and 2 Ti at 3.34 and 3.35 Å", "Ti1": "6 O (2 at 1.82, 2 at 2.01 and 2 at 2.17 Å) [TiO₆ octahedron, uneven bonds, angles 76 to 110°]", "Ti2": "6 O at 1.78 to 2.13 Å [TiO₆ octahedron, uneven bonds, angles 79 to 102°]", "O1": "4 Ti at 2.01 to 2.17 Å", "O2": "2 Ti at 1.82 and 1.99 Å (107° apart) and 1 Nd at 2.47 Å", "O3": "1 Ti at 1.78 Å and 2 Nd at 2.33 and 2.36 Å", "O4": "2 Ti at 1.95 Å (105° apart) and 2 Nd at 2.47 and 2.64 Å", "Cl": "4 Nd (3 at 2.83 to 3.06 and 1 at 3.58 Å)"}, "shortest_distances_of_other_pairs_Å": {"Ti–Ti": 3.08}, "lowest_mixture_of_other_formulas": [{"formula": "TiO2", "space_group": "I4_1/amd", "share_of_atoms": 0.6, "formation_energy_eV_per_atom": -3.326, "structure_is_from": "the Materials Project"}, {"formula": "NdOCl", "space_group": "P4/nmm", "share_of_atoms": 0.4, "formation_energy_eV_per_atom": -3.391, "structure_is_from": "the Materials Project"}], "energy_above_that_mixture_meV_per_atom": -10}, "notes_on_the_results": {"notes": ["Through its 5 O and 4 Cl, Nd shares faces with 2 Nd, edges with 3 Nd and 3 Ti, and corners with 4 Nd and 2 Ti. Through its 6 O, Ti1 shares edges with 6 Ti, and corners with 2 Nd and 2 Ti (Ti–O–Ti 154°). Through its 6 O, Ti2 shares edges with 3 Nd and 4 Ti, and corners with 1 Nd and 1 Ti (Ti–O–Ti 154°).", "The formation energy is relative to double hcp Nd, ω-Ti (lower in r²SCAN than its usual form), O₂ molecules and Cl₂ molecules.", "The TiO₂ in the mixture lies 14 meV per atom below its usual form, which is in space group P4_2/mnm (COD 9001681).", "The relaxed crystal is itself among the listed phases, one from the Materials Project, and the Materials Project or the COD lists a sample in its space group.", "No moments survive from a start with parallel spins.", "The band gap is direct, at Γ. The conduction bands are as low at the zone-boundary point k = (0.5, 0.5, 0), to within 0.01 eV. Here k is in the reciprocal axes of the conventional cell."]}, "run_times": {"relaxation_and_ground_state": ["The learned potential PET-OMat, first guess at the structure, which DFT may not use (60 atoms): 11 s on 4 vCPUs (Intel Xeon).", "Our DFT code, r²SCAN single point, 2 runs (60 atoms): 24 s (12 k-points, spin-polarised) and 24 s (60 k-points) on 16 vCPUs (AMD EPYC).", "Our DFT code, r²SCAN relaxation (60 atoms, 12 k-points, 6 steps): 33 s on 16 vCPUs (AMD EPYC).", "Our DFT code, r²SCAN single point with band energies, 2 runs (60 atoms, 12 k-points): 30 s (bands at 21 k-points) and 51 s (bands at 57 k-points) on 16 vCPUs (AMD EPYC).", "Together these used 44 vCPU-minutes."]}}